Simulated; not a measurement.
{"formula": "Ta4CoZn", "space_group": "P4/mcc", "property": "Bader charges", "method": {"name": "r²SCAN, with Bader's analysis of the density", "program": "our DFT code", "known_error": "In our tests on over 100 crystals, our DFT code's and VASP's mean charges of an element differed by 0.01 e in the median, and by about 0.3 e at most, in perchlorates, where our DFT code's match a calculation with all the electrons."}, "notes": ["A Bader charge is not an oxidation state: in a salt it's usually smaller, and in an alloy it also counts how the atoms share the space.", "Our own script averages the atoms' charges, and gives any maximum of the density on a bond between two like atoms of a non-metal or metalloid to those atoms.", "Electrons between the atoms, as in an electride, count as an atom's unless the density has a maximum there.", "The values leave out spin–orbit coupling.", "The remaining notes are on the crystal's structure and ground state.", "r²SCAN puts the magnetic metals Cr, Fe and Co too low in energy beside many of their compounds, so one that has been made can seem unstable, most of all where that element is among its competing phases."], "values": {"mean_charges_e": {"Ta": 0.61, "Co": -1.44, "Zn": -1.02}, "mean_basin_volumes_Å3": {"Ta": 16.6, "Co": 14.2, "Zn": 15.4}}, "structure": {"cell": {"a": 6.211, "c": 4.977}, "sites": [["Ta", "8m", 0.1465, 0.3313, 0], ["Co", "2a", 0, 0, 0.25], ["Zn", "2c", 0.5, 0.5, 0.25]], "relaxed_in": "r²SCAN", "starting_structure": "a calculated one from the Alexandria database"}, "ground_state": {"method": "r²SCAN", "program": "our DFT code", "energy_above_hull_meV_per_atom": 37, "magnetic_order": "none"}, "run_times": {"this_property": ["Our DFT code, r²SCAN single point with Bader charges (12 atoms, 448 k-points): 1.8 min on 4 vCPUs (AMD EPYC)."]}}